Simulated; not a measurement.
{"material": "amorphous Hf₄₄Si₃₅Ti₂₁ oxide", "family": "amorphous high-κ oxides", "design": {"base": "Hf", "second": "Si", "second_percent": 35, "third": "Ti", "third_percent": 21, "fourth": null, "fourth_percent": 0, "nitrogen": 0}, "nominal_atomic_percent": {"Hf": 14.67, "O": 66.67, "Si": 11.67, "Ti": 7.0}, "method": "One cell of this glass, which learned potentials quenched from the melt and DFT then relaxed. One cell's values scatter about the glass's. Springs kept the hot anions from pairing. So fast a quench leaves more disorder than a real glass has, and the composition may really crystallise or unmix. VASP then calculated the cells in r²SCAN+rVV10 at one k-point, without spin. A cell counts as relaxed if no force is over 0.15 eV/Å. A learned potential proposes how the ions follow a strain or a field, and directions in which it slides are pinned. That can leave one cell's modulus a fifth too high. The moduli are Voigt's averages, an upper bound. Neighbours are counted within 1.32 times the cation's usual distance to its three nearest anions, and their means are over the cations. The mean bond length averages each kind of bond's median. The formation energy is from the elements' crystals and molecules, whose runs had their own cutoff and k-meshes, with no correction. The electrons' responses are plain r²SCAN's. The spectrum is of independent electrons on a finer mesh, with the empty bands raised by HSE06's shift. Tauc's line is fitted where α is 30,000 to 200,000 per cm, and no gap is given where it ends well below the cells' lowest transitions. The index is at 633 nm, from ε∞ in a finite field, with that spectrum's dispersion.", "check_against_measurements": {"summary": "Against measurements on dense films and bulk glasses of oxides and oxynitrides, this method's mean error, and its root-mean-square error in a change, were: density 1% low and 5% (45 cases); Young's modulus 18% low and 21% (29 cases); index 1% high and 3% (34 cases); dielectric constant κ 3% low and 37% (76 cases); Tauc gap 13% low and 23% (31 cases, and 1 with no value). Over amorphous materials of all sorts, they were 1% high and 2% for 50 bond lengths, and 1% high and 13% for 53 coordination numbers. No formation energy or thermal conductivity was compared.", "properties": {"density": {"bar": "met", "least_change_taken_as_resolved": "12%"}, "Young's modulus": {"bar": "missed, with an error in a change of 21% (23% among films), against a bar of 11% and 64% for predicting no change", "least_change_taken_as_resolved": "26%"}, "refractive index": {"bar": "missed, with an error in a change of 4.1% among films, against a bar of 3.5% and 19% for predicting no change", "least_change_taken_as_resolved": "7%"}, "dielectric constant κ": {"bar": "missed, with an error in a change of 37% (45% among films), against a bar of 15% and 90% for predicting no change", "least_change_taken_as_resolved": "57%"}, "Tauc gap": {"bar": "missed, with an error in a change of 23%, against a bar of 9% and 39% for predicting no change", "least_change_taken_as_resolved": "26%"}, "mean bond length": {"bar": "missed, with an error in a change of 2.7% among films, against a bar of 2% and 22% for predicting no change", "least_change_taken_as_resolved": "4%"}, "mean coordination number": {"bar": "missed, with an error in a change of 13% (15% among films), against a bar of 10% and 69% for predicting no change", "least_change_taken_as_resolved": "17%"}}}, "atoms_in_the_cell": {"Hf": 15, "O": 68, "Si": 12, "Ti": 7}, "density_g_per_cm3": 5.612, "youngs_modulus_gpa": 94.541, "mean_coordination": 5.265, "mean_bond_length_angstrom": 1.943, "formation_energy_ev_per_atom": -3.319, "static_dielectric_constant": 14.184, "refractive_index": 1.917, "tauc_gap_ev": 4.288, "bulk_modulus_gpa": 71.111, "shear_modulus_gpa": 36.976, "electronic_dielectric_constant": 3.562, "hse06_gap_between_levels_at_gamma_ev": 4.335, "failures": [], "structure_from_the_learned_potential": {"cubic_cell_side_angstrom": 11.002, "positions_angstrom": {"Hf": [[8.676, 0.591, 7.347], [0.788, 4.94, 5.945], [9.886, 6.337, 3.81], [0.838, 6.19, 9.251], [1.556, 2.291, 10.69], [4.363, 6.963, 9.908], [10.045, 9.041, 9.688], [3.123, 10.683, 5.623], [4.644, 0.194, 9.001], [3.94, 1.424, 1.752], [6.551, 1.966, 4.266], [8.384, 6.915, 0.344], [5.713, 9.716, 0.759], [1.1, 0.15, 8.065], [2.194, 9.722, 10.864]], "O": [[3.869, 7.524, 2.609], [8.527, 7.571, 4.69], [4.732, 0.49, 0.01], [5.595, 7.727, 8.435], [8.972, 8.982, 0.459], [6.495, 7.875, 10.816], [4.044, 8.835, 10.956], [2.814, 10.377, 9.014], [0.232, 7.438, 2.822], [2.178, 0.61, 0.638], [6.084, 8.861, 4.994], [4.172, 4.792, 3.387], [0.088, 7.883, 8.289], [7.236, 10.377, 6.832], [0.113, 4.593, 7.98], [6.265, 6.179, 4.036], [4.607, 10.073, 7.005], [10.947, 1.732, 3.313], [9.268, 2.677, 7.574], [9.8, 4.625, 5.462], [0.506, 10.526, 9.85], [4.251, 5.529, 0.273], [4.344, 10.233, 2.294], [4.305, 5.484, 8.583], [2.004, 9.292, 2.084], [7.502, 2.424, 10.334], [0.411, 2.08, 8.892], [9.995, 1.087, 5.764], [3.236, 3.722, 6.987], [5.02, 1.731, 7.772], [2.372, 7.306, 9.8], [10.152, 6.746, 10.341], [10.45, 4.614, 2.952], [8.276, 8.339, 8.932], [10.984, 6.942, 5.682], [8.511, 0.043, 3.576], [8.71, 0.305, 9.403], [5.862, 3.647, 4.938], [1.106, 3.073, 5.212], [10.274, 10.204, 7.658], [8.526, 3.719, 1.298], [2.775, 1.912, 3.333], [5.306, 0.384, 5.034], [6.206, 10.023, 9.527], [10.372, 9.484, 5.131], [0.255, 2.922, 0.938], [1.692, 9.657, 6.713], [1.823, 5.728, 4.454], [3.211, 3.093, 0.764], [2.019, 5.354, 1.625], [1.365, 0.36, 4.711], [9.333, 0.95, 0.947], [5.665, 1.845, 2.505], [10.478, 9.97, 2.458], [7.628, 1.882, 6.047], [7.537, 5.278, 10.498], [3.143, 9.158, 4.447], [1.835, 4.511, 10.202], [9.639, 3.824, 9.917], [0.506, 8.648, 0.356], [2.562, 1.233, 6.914], [4.442, 5.726, 5.879], [8.52, 6.671, 2.269], [7.202, 0.075, 0.667], [2.084, 5.974, 7.283], [7.019, 9.109, 2.292], [3.067, 2.025, 9.234], [8.455, 2.744, 3.827]], "Si": [[8.218, 3.851, 10.738], [6.721, 8.499, 9.221], [8.205, 1.021, 10.773], [10.332, 3.301, 8.581], [5.231, 5.081, 4.594], [3.415, 9.023, 2.896], [3.519, 2.334, 7.711], [2.909, 4.689, 0.451], [1.369, 1.902, 4.125], [0.435, 8.754, 1.979], [3.593, 5.319, 7.193], [5.903, 10.129, 5.966]], "Ti": [[0.147, 8.56, 6.493], [9.977, 3.099, 2.209], [8.602, 10.332, 1.86], [9.184, 2.836, 5.477], [7.044, 7.808, 3.827], [2.877, 5.969, 3.068], [10.285, 10.997, 4.213]]}}, "structure_relaxed_by_dft": {"cubic_cell_side_angstrom": 10.95, "positions_angstrom": {"Hf": [[8.683, 0.718, 7.297], [0.897, 4.938, 6.0], [10.009, 6.296, 3.851], [0.808, 6.194, 9.324], [1.364, 1.92, 10.613], [4.423, 6.85, 10.055], [9.928, 9.374, 9.666], [3.171, 10.51, 5.528], [4.669, 0.017, 8.926], [3.887, 1.352, 1.658], [6.531, 1.988, 4.184], [8.445, 6.887, 0.4], [5.749, 9.668, 0.795], [1.182, 0.302, 7.933], [2.214, 9.491, 10.639]], "O": [[3.78, 7.372, 2.472], [8.529, 7.315, 4.813], [4.737, 0.456, 10.888], [5.602, 7.603, 8.5], [8.909, 9.013, 0.503], [6.491, 7.812, 10.872], [4.12, 8.82, 10.856], [2.811, 10.199, 8.842], [0.159, 7.493, 2.687], [2.239, 0.406, 0.662], [6.215, 8.793, 4.955], [3.928, 4.784, 3.623], [0.133, 8.056, 8.497], [7.254, 10.378, 6.856], [0.028, 4.72, 7.944], [6.158, 6.127, 3.969], [4.647, 9.94, 6.911], [10.755, 1.986, 3.564], [9.136, 2.828, 7.361], [9.931, 4.551, 5.32], [0.6, 10.83, 9.829], [4.172, 5.352, 0.388], [4.336, 10.117, 2.288], [4.317, 5.402, 8.718], [2.006, 9.148, 1.916], [7.332, 2.458, 10.268], [0.26, 2.127, 8.689], [10.14, 1.057, 5.854], [3.266, 3.715, 7.062], [5.003, 1.7, 7.896], [2.393, 7.31, 9.952], [10.199, 6.449, 10.53], [10.327, 4.675, 2.75], [8.333, 8.219, 9.027], [10.94, 6.938, 5.905], [8.549, 0.118, 3.637], [8.701, 0.355, 9.433], [5.793, 3.615, 4.937], [1.311, 3.103, 5.275], [10.236, 10.26, 7.686], [8.39, 3.818, 1.219], [2.679, 2.012, 3.153], [5.337, 0.351, 4.984], [6.292, 9.921, 9.505], [10.288, 9.412, 5.169], [0.234, 2.814, 0.919], [1.664, 9.655, 6.631], [1.405, 5.81, 4.272], [3.103, 2.88, 0.534], [1.944, 5.052, 1.643], [1.405, 0.367, 4.544], [9.233, 1.09, 1.005], [5.614, 1.786, 2.448], [10.491, 10.06, 2.439], [7.742, 1.768, 5.81], [7.426, 5.373, 10.381], [3.054, 8.992, 4.341], [1.779, 4.517, 10.072], [9.459, 3.769, 9.799], [0.375, 8.762, 0.231], [2.679, 1.211, 6.674], [4.523, 5.727, 6.008], [8.463, 6.74, 2.364], [7.15, 0.138, 0.718], [2.164, 5.997, 7.305], [7.058, 9.148, 2.353], [2.735, 1.779, 9.014], [8.361, 2.863, 3.677]], "Si": [[8.052, 3.915, 10.612], [6.753, 8.37, 9.254], [8.106, 1.116, 10.768], [10.185, 3.387, 8.441], [5.16, 5.067, 4.656], [3.374, 8.887, 2.788], [3.508, 2.262, 7.657], [2.814, 4.491, 0.387], [1.389, 1.98, 4.108], [0.397, 8.808, 1.866], [3.653, 5.305, 7.3], [5.985, 10.057, 5.907]], "Ti": [[0.112, 8.557, 6.629], [9.838, 3.136, 2.108], [8.534, 10.352, 1.932], [9.337, 2.764, 5.215], [7.152, 7.64, 3.805], [2.697, 5.893, 3.007], [10.334, 10.905, 4.256]]}}, "run_times": ["melt and quench on the learned potential PET-MAD-S 1.6 (with VASP's single points, to correct its pressure), 6 runs (96 to 102 atoms): 3,503 to 8,753 s each on 4 vCPUs (AMD EPYC, Intel Xeon).", "r²SCAN+rVV10 relaxation in VASP, 6 runs (96 to 102 atoms): 415 to 2,402 s each on 16 vCPUs (AMD EPYC, Intel Xeon).", "r²SCAN response to a field in VASP, 4 runs (102 atoms): 1,407 to 2,047 s each on 16 vCPUs (AMD EPYC).", "r²SCAN+rVV10 force constants in VASP, 4 runs (102 atoms): 532 to 1,478 s each on 16 vCPUs (AMD EPYC, Intel Xeon).", "r²SCAN+rVV10 elastic constants in VASP, 6 runs (96 to 102 atoms): 1,140 to 3,174 s each on 16 vCPUs (AMD EPYC, Intel Xeon).", "HSE06 levels in VASP, 4 runs (102 atoms): 186 to 270 s each on 16 vCPUs (AMD EPYC).", "r²SCAN optical spectrum in VASP, 4 runs (102 atoms): 571 to 1,959 s each on 16 vCPUs (AMD EPYC, Intel Xeon).", "r²SCAN response to a field in VASP (again, by damped steps, as the Born charges had missed their sum rule), 2 runs (102 atoms): 2,861 to 3,149 s each on 16 vCPUs (AMD EPYC)."]}